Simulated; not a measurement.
{"formula": "Tl2SrCr2O8", "space_group": "R-3m", "property": "band gap", "method": {"name": "HSE06, without phonons or spin–orbit coupling, but for the values that name the coupling", "program": "dft", "known_error": "We have no test on chromates, and in our tests on 35 oxides of other early transition metals with wide gaps, HSE06 lay 1.0 eV above the measured edge of absorption on average."}, "notes": ["The chromate ion also absorbs light below this gap, by an excitation within the ion, so the gap is no edge of absorption.", "HSE06's band edges were sought on its k-mesh, at points where the ground state's bands lie at or near their edges, and where its own levels pointed to a narrower gap. So a place that symmetry doesn't fix is usually taken from those bands, and is only rough.", "The change that spin–orbit coupling makes to the gap is from HSE06 made self-consistent with it.", "Coordinates of k are in the reciprocal axes of the conventional cell."], "values": {"band_gap_eV": 3.52, "gap_type": "indirect", "valence_top_at": "zone-boundary point k = (0.5, 0, 0.5)", "conduction_bottom_at": "near k = (0.08, 0.13, 0.13)", "least_direct_gap_eV": 3.59, "least_direct_gap_at": "zone-boundary point k = (0.5, 0, 0.5)", "band_gap_with_spin_orbit_eV": 3.49, "least_direct_gap_with_spin_orbit_eV": 3.55}, "structure": {"cell": {"a": 5.695, "c": 21.913}, "sites": [["Tl", "6c", 0, 0, 0.2009], ["Sr", "3a", 0, 0, 0], ["Cr", "6c", 0, 0, 0.3966], ["O", "6c", 0, 0, 0.3222], ["O", "18h", 0.1576, 0.8424, 0.5787]], "relaxed_in": "r²SCAN", "starting_structure": "a calculated one from the Materials Cloud three-dimensional crystals database, as copied in the data set Massive Atomic Diversity"}, "ground_state": {"method": "r²SCAN", "program": "dft", "energy_above_hull_meV_per_atom": 2, "band_gap_eV": 2.72, "band_gap_with_spin_orbit_eV": 2.69, "magnetic_order": "none"}, "run_times": {"this_property": ["HSE06 single point with band energies, 2 runs (13 atoms): 13 s (25 k-points, bands at 2 k-points) and 17 s (4×4×4 k-mesh, bands at 1 k-point) on 16 vCPUs (AMD EPYC).", "HSE06+SOC single point with band energies (13 atoms, 25 k-points, bands at 2 k-points): 86 s on 16 vCPUs (AMD EPYC).", "Together these used 31 vCPU-minutes."]}}